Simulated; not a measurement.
{"formula": "Ca3SnBr8", "space_group": "R-3m", "property": "refractive index and optical absorption", "method": {"name": "r²SCAN+rVV10 by independent particles, moved to HSE06's gap, without excitons, local fields, phonons or spin–orbit coupling", "program": "dft", "known_error": "In our tests on 54 crystals with direct gaps over 1.2 eV, it missed the refractive index measured below the gap by 3% on average, while Abbe numbers were about a quarter too high, and absorption near the edge was often only half the measured."}, "notes": ["Local fields would lower the index and the absorption most for light polarised perpendicular to its layers. In our tests on four layered semiconductors, that index less the one within the layers was 0.2 to 0.6 too high, so a large birefringence may be half the real one, and a small one many times too small or of the wrong sign.", "The onsets share the error of HSE06's gap. In our tests on 31 oxides and halides of Zn, Cd, Ga, In, Ge, Sn or Sb, HSE06's gap was nearly always narrower than the measured one, by 0.55 eV on average.", "Coordinates of k are in the reciprocal axes of the conventional cell.", "The remaining notes are on the crystal's structure and ground state.", "The gap of a halide in r²SCAN+rVV10 is typically 25 to 35% too narrow, by our tests."], "caution": "Some of these results are doubtful; see the notes after them.", "values": {"refractive_index_at_long_wavelengths": 1.92, "electronic_permittivity": 3.7, "refractive_index_at_589_nm": 1.99, "refractive_index_at_589_nm_by_polarisation": {"across c": 2.01, "along c": 1.94}, "birefringence_at_long_wavelengths": 0.061, "birefringence_at_589_nm": 0.068, "abbe_number": 19, "onset_of_direct_absorption_at_1_per_μm_eV": 4.17, "onset_above_band_gap_eV": 0.32, "onset_of_direct_absorption_at_10_per_μm_eV": 4.22, "direct_absorption_at_589_nm_per_μm": 0, "efficiency_of_an_ideal_solar_cell_0.5_μm_thick_by_direct_absorption_percent": 0.0}, "structure": {"cell": {"a": 8.534, "c": 18.653}, "sites": [["Ca", "9d", 0.5, 0, 0.5], ["Sn", "3b", 0, 0, 0.5], ["Br", "6c", 0, 0, 0.2497], ["Br", "18h", 0.1624, 0.8376, 0.0825]], "relaxed_in": "r²SCAN+rVV10", "starting_structure": "a calculated one from the Alexandria database"}, "ground_state": {"method": "r²SCAN+rVV10", "program": "dft", "energy_above_hull_meV_per_atom": 11, "magnetic_order": "none"}, "notes_on_the_results": {"notes": ["Every transition is moved up by 0.49 eV, which makes the least direct gap 4.17 eV, as in HSE06. The band gap in HSE06 is 3.84 eV, and without phonons nothing is absorbed between the two.", "The transition across r²SCAN+rVV10's least direct gap, at the zone-boundary point k = (0.5, 0, 0.5), is allowed: its Kane energy 2|p|²/m is 1.99 eV, as a mean over polarisations (2.7 across c and 0.65 along c).", "Up to 11 eV, the mean ε₂, smoothed by 0.1 eV, has 5 peaks, of which the lowest in energy and the most prominent are 2.5 at 4.4 eV, 3.1 at 4.8 eV, 4.7 at 6.3 eV and 4.5 at 8.8 eV.", "Spin–orbit coupling, which is left out, narrows the least direct gap by 0.08 eV, and may move the onsets by as much."]}, "run_times": {"this_property": ["HSE06 single point with band energies (12 atoms, 16 k-points, bands at 3 k-points): 18 s on 16 vCPUs (AMD EPYC).", "r²SCAN+rVV10 single point with independent-particle optics (12 atoms, 50 k-points, 133 bands, k·p interpolation between the k-points): 47 s on 4 vCPUs (AMD EPYC).", "r²SCAN+rVV10 single point with independent-particle optics (12 atoms, 50 k-points, 1 k-point for the optics, 48 empty bands): 25 s on 4 vCPUs (AMD EPYC).", "Together these used 9.6 vCPU-minutes."]}}